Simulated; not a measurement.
{"formula": "CaAu3Ga", "space_group": "Pa-3", "property": "surface energy and work function", "of": {"face": "(1 1 0)", "terminations": ["Ga (out of Ca2Ga2), with Au at 0.68 Å beneath it as cut", "Au, with Ca2Ga (out of Ca2Ga2) at 0.40 Å and Au at 0.80 Å beneath it as cut"]}, "method": {"name": "r²SCAN on a slab", "program": "dft", "known_error": "In our r²SCAN tests, work functions were 0.2 eV too low on average and up to 0.7 (37 faces of 16 crystals), and five elements' mean surface energies within 21% of measurement; compounds' are untested."}, "notes": ["The surface stress is rough: in our test on one face of a metal, it went from 0.8 to 1.9 N/m with the mesh and the thickness.", "The cut isn't flat, but goes round some atoms.", "The cut breaks 18.4 Ca–Au (3.12 to 3.46 Å), 8.4 Au–Au (2.84 to 3.04 Å), 6.7 Au–Ga (2.58 to 2.71 Å), 5.9 Ca–Ga (3.27 Å) and 0.8 Ca–Ca (3.52 Å) bonds per nm², for the two new faces together.", "The slab's two sides differ, so its energy and stress are their means, and any pair of numbers is in the order of the terminations.", "The slab is bare and stoichiometric. A learned potential (PET-OMat) chose its cut and starting positions, from which r²SCAN relaxed it, with its middle held. A reconstruction may have been missed, and no other thickness was tried.", "The values leave out spin–orbit coupling."], "structure": {"cell": {"a": 9.196}, "sites": [["Ca", "8c", 0.1104, 0.1104, 0.1104], ["Au", "24d", 0.071, 0.7369, 0.1327], ["Ga", "8c", 0.384, 0.384, 0.384]], "relaxed_in": "r²SCAN", "starting_structure": "a measured one from the Crystallography Open Database", "slab": {"atoms": 80, "thickness_A": 13.0, "surface_cell": {"a": 9.2, "b": 13.01, "gamma": 90.0}}}, "values": {"mean_surface_energy_J_per_m2": 0.91, "work_function_eV": [4.21, 3.57], "mean_tensile_surface_stress_averaged_over_directions_N_per_m": 1.0, "outer_atoms_move_out_from_slab_middle_A": [{"Ga": -0.31}, {"Au": -0.07}]}, "ground_state": {"method": "r²SCAN", "program": "dft", "energy_above_hull_meV_per_atom": 0, "magnetic_order": "none"}, "notes_on_the_results": {"notes": ["Relaxing forms new Au–Ga bonds of 2.71 Å in place of severed ones.", "Another cut of this face gives 0.89 J/m²."]}, "run_times": {"this_property": ["The learned potential PET-OMat, first guess at the structure, which DFT may not use (40 atoms): 13 s on 4 vCPUs (AMD EPYC).", "The learned potential PET-OMat, screening and relaxations of candidate slabs, 4 runs: from 79 s (at most 112 atoms, 1 face) to 3.7 min (at most 125 atoms, 3 faces) on 16 vCPUs (AMD EPYC), summing to 9.4 min.", "r²SCAN relaxation in a fixed cell, 5 runs (80 atoms, cell with vacuum): from 8.8 min (9 k-points, 5 steps) to 60 min (12 k-points, 5 steps) on 16 vCPUs, summing to 2.7 h.", "r²SCAN single point, 5 runs: from 2.3 min (40 atoms, 300 k-points) to 6.8 min (80 atoms, 36 k-points, cell with vacuum) on 16 vCPUs, summing to 22 min.", "r²SCAN single point, 3 runs: from 2.2 min (40 atoms, 325 k-points) to 21 min (80 atoms, 30 k-points, cell with vacuum) on 32 vCPUs, summing to 28 min.", "Together these used 66 vCPU-hours.", "These runs were for 5 cuts of its faces together."]}}